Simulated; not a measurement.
{"formula": "RhAl", "space_group": "Pm-3m", "property": "relaxed structure and ground state", "method": {"name": "SCAN", "program": "VASP 6.6.1", "in_general": "The crystal is relaxed with density functional theory in VASP, a plane-wave PAW code, using SCAN, a meta-GGA functional, with spin. DFT starts from a learned potential's guess (PET-MAD or PET-OMat) where that lies near the starting structure, and from the starting structure too where the guess goes far. A few collinear magnetic orders are tried wherever a moment survives, and the relaxation keeps the starting symmetry unless such an order lowers it. All this is at 0 K, for perfectly ordered crystals, without zero-point energy, spin–orbit coupling, a Hubbard U or long-range dispersion forces. VASP gives the energies, forces and stresses, and our own optimiser moves the atoms and the cell, with the stress corrected for the finite cutoff."}, "structure": {"cell": {"a": 2.959}, "sites": [["Rh", "1a", 0, 0, 0], ["Al", "1b", 0.5, 0.5, 0.5]], "relaxed_in": "SCAN", "starting_structure": "a calculated one from the Materials Project", "before_relaxation": {"space_group": "Pm-3m", "cell": {"a": 2.977}, "sites": [["Rh", "1a", 0, 0, 0], ["Al", "1b", 0.5, 0.5, 0.5]]}}, "values": {"volume_Å3_per_atom": 12.95, "density_g_per_cm3": 8.32, "formation_energy_eV_per_atom": -1.321, "band_gap_eV": 0.0, "magnetic_order": "none"}, "notes_on_the_results": {"notes": ["Relaxed RhAl: space group Pm-3m, 2 atoms in the primitive cell, 12.95 Å³ per atom, 8.32 g/cm³", "Neighbours: Rh has 8 Al at 2.56 Å and 6 Rh at 2.96 Å. Al has 8 Rh at 2.56 Å and 6 Al at 2.96 Å.", "Formation energy: −1.321 eV per atom, from fcc Rh (space group Fm-3m) and fcc Al (space group Fm-3m).", "Magnetism: no moments. No lower state came from starting with parallel spins.", "Band gap (SCAN): none, so it is a metal. The density of states at the Fermi level, averaged over about 0.1 eV, is 0.20 per eV per atom."]}, "run_times": {"this_calculation": ["VASP, SCAN single point, 3 runs (2 atoms, light settings): from 20 s (1,458 k-points) to 31 s (1,458 k-points, spin-polarised) on 4 vCPUs (AMD EPYC), summing to 79 s.", "The learned potential PET-OMat, finite-difference Hessian to precondition DFT's relaxation, 2 runs (2 atoms): 9 s each on 4 vCPUs (AMD EPYC).", "VASP, SCAN relaxation, 2 runs (2 atoms, 3 steps): 73 s (2,048 k-points) and 97 s (4,394 k-points) on 4 vCPUs (AMD EPYC).", "VASP, SCAN single point with band energies (2 atoms, 13×13×13 k-mesh, bands at 146 k-points): 50 s on 4 vCPUs (AMD EPYC).", "Together these used 21 vCPU-minutes."]}}